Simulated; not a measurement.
{"formula": "NiAl4", "space_group": "C2/c", "property": "electric field gradients and quadrupole couplings", "method": {"name": "r²SCAN", "program": "our DFT code", "known_error": "In our tests on 74 crystals, 83 quadrupole couplings of various elements lay typically 10% from the measured ones, and within 25% four times in five, though small ones can be far off."}, "notes": ["The gradients are for atoms at rest. Vzz is the tensor's principal value of largest size. A coupling is the size of eQVzz/h, for the isotope's tabulated quadrupole moment Q (Stone, IAEA, INDC(NDS)-0833, 2021). A site's number counts its element's sites in the structure's order."], "caution": "Some of these results are doubtful; see the notes after them.", "values": {"sites": {"Ni1": {"Vzz_1e21_V_per_m2": 1.11, "asymmetry": 0.54, "isotope": "61Ni", "quadrupole_coupling_size_MHz": 4.33, "highest_NQR_line_MHz": 2.27}, "Ni2": {"Vzz_1e21_V_per_m2": 1.0, "asymmetry": 0.63, "isotope": "61Ni", "quadrupole_coupling_size_MHz": 3.91, "highest_NQR_line_MHz": 2.08}, "Al1": {"Vzz_1e21_V_per_m2": -2.57, "asymmetry": 0.29, "Vzz_axis": "towards a neighbouring Ni", "isotope": "27Al", "quadrupole_coupling_size_MHz": 9.12, "highest_NQR_line_MHz": 2.69}, "Al2": {"Vzz_1e21_V_per_m2": -2.75, "asymmetry": 0.11, "Vzz_axis": "at 12° to its shortest bond (to Ni)", "isotope": "27Al", "quadrupole_coupling_size_MHz": 9.76, "highest_NQR_line_MHz": 2.92}, "Al3": {"Vzz_1e21_V_per_m2": -1.77, "asymmetry": 0.8, "Vzz_axis": "at 18° to its shortest bond (to Al)", "isotope": "27Al", "quadrupole_coupling_size_MHz": 6.29, "highest_NQR_line_MHz": 1.72}, "Al4": {"Vzz_1e21_V_per_m2": -1.92, "asymmetry": 0.66, "Vzz_axis": "at 13° to its shortest bond (to Ni)", "isotope": "27Al", "quadrupole_coupling_size_MHz": 6.81, "highest_NQR_line_MHz": 1.91}, "Al5": {"Vzz_1e21_V_per_m2": -2.84, "asymmetry": 0.84, "Vzz_axis": "towards a neighbouring Ni", "isotope": "27Al", "quadrupole_coupling_size_MHz": 10.1, "highest_NQR_line_MHz": 2.73}, "Al6": {"Vzz_1e21_V_per_m2": -3.14, "asymmetry": 0.05, "Vzz_axis": "at 21° to its shortest bond (to Ni)", "isotope": "27Al", "quadrupole_coupling_size_MHz": 11.1, "highest_NQR_line_MHz": 3.34}, "Al7": {"Vzz_1e21_V_per_m2": 3.02, "asymmetry": 0.76, "Vzz_axis": "at 84° to its shortest bond (to Ni)", "isotope": "27Al", "quadrupole_coupling_size_MHz": 10.7, "highest_NQR_line_MHz": 2.94}}}, "structure": {"cell": {"a": 12.273, "b": 11.606, "c": 8.551, "beta": 132.85}, "sites": [["Ni", "4e", 0, 0.2311, 0.25], ["Ni", "8f", 0.2044, 0.4237, 0.1116], ["Al", "4c", 0.25, 0.25, 0], ["Al", "4e", 0, 0.6185, 0.25], ["Al", "8f", 0.018, 0.1835, 0.597], ["Al", "8f", 0.0364, 0.4016, 0.4522], ["Al", "8f", 0.0892, 0.0505, 0.2202], ["Al", "8f", 0.2354, 0.0344, 0.1034], ["Al", "8f", 0.2351, 0.273, 0.3334]], "relaxed_in": "r²SCAN", "starting_structure": "a calculated one from the Alexandria database"}, "ground_state": {"method": "r²SCAN", "program": "our DFT code", "energy_above_hull_meV_per_atom": 94, "magnetic_order": "none"}, "notes_on_the_results": {"notes": ["By Löwdin's projections, Al5's p orbital along the axis of Vzz holds 0.86 electrons, and the two across it 0.70 each on average; Al6's p orbital along the axis of Vzz holds 0.83 electrons, and the two across it 0.67 each on average; Al7's p orbital along the axis of Vzz holds 0.59 electrons, and the two across it 0.77 each on average. These counts move charge from anions to cations, so they compare only between sites with like neighbours, and to about 0.03 electron. In our tests an imbalance of under 0.2 electron followed the gradient poorly.", "The gradient at Ni1 and Ni2 is less sure than the known error says. In our repeats of gradients over 0.3 × 10²¹ V/m² that passed our other checks, our DFT code's and VASP's sizes differed by over a quarter at 17 of 48 sites of Ni and 12 of 44 of Ir, against 4% of all others.", "At Ni1 and Ni2, a coarser mesh of k-points may change the gradient by up to a quarter, or by 0.04 × 10²¹ V/m² where it is small.", "Where the asymmetry is near 1, Vzz's sign and axis say little."]}, "run_times": {"this_property": ["Our DFT code, r²SCAN single point with electric field gradients, 2 runs (30 atoms): 11 s (5×5×5 k-mesh) and 29 s (6×6×6 k-mesh) on 16 vCPUs (Intel Xeon).", "Our DFT code, r²SCAN single point (30 atoms, 192 k-points): 39 s on 16 vCPUs (Intel Xeon).", "Together these used 21 vCPU-minutes."]}}